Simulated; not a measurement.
{"formula": "Ca5La", "space_group": "P-6m2", "property": "Bader charges", "method": {"name": "r²SCAN, with Bader's analysis of the density", "program": "our DFT code", "known_error": "In our tests on over 100 crystals, our DFT code's and VASP's mean charges of an element differed by 0.01 e in the median, and by about 0.3 e at most, in perchlorates, where our DFT code's match a calculation with all the electrons."}, "notes": ["A Bader charge is not an oxidation state: in a salt it's usually smaller, and in an alloy it also counts how the atoms share the space.", "Our own script averages the atoms' charges, and gives any maximum of the density on a bond between two like atoms of a non-metal or metalloid to those atoms.", "Electrons between the atoms, as in an electride, count as an atom's unless the density has a maximum there.", "The remaining notes are on the crystal's structure and ground state.", "r²SCAN can give a metal moments that are too large, or that the real one lacks, and can choose the wrong order."], "caution": "Some of these results are doubtful; see the notes after them.", "values": {"mean_charges_e": {"Ca": null, "La": -1.48}, "mean_basin_volumes_Å3": {"Ca": 33.1, "La": 70.0}, "electrons_outside_the_atoms_per_formula_unit": null}, "structure": {"cell": {"a": 3.918, "c": 19.189}, "sites": [["Ca", "1a", 0, 0, 0], ["Ca", "2g", 0, 0, 0.336], ["Ca", "2h", "1/3", "2/3", 0.1673], ["La", "1d", "1/3", "2/3", 0.5]], "relaxed_in": "r²SCAN", "starting_structure": "a calculated one from the Alexandria database"}, "ground_state": {"method": "r²SCAN", "program": "our DFT code", "energy_above_hull_meV_per_atom": 5, "magnetic_order": "antiferromagnetic"}, "notes_on_the_results": {"notes": ["The density has maxima away from the nuclei, whose 1.05 electrons per formula unit belong to no atom.", "Some are so faint that a small change of the density could remove them. Ca has +0.51 e with them and about +0.30 without, so its charge is not settled.", "The basins leave out 8% of the cell, where the density is under 0.001 electrons per bohr³ or belongs to no atom."]}, "run_times": {"this_property": ["Our DFT code, r²SCAN single point with Bader charges (12 atoms, 338 k-points, spin-polarised): 4.8 min on 16 vCPUs (AMD EPYC)."]}}